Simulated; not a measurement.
{"formula": "BaB4S7", "space_group": "Pmn2_1", "property": "lattice thermal conductivity", "of": {"temperature_K": 600}, "method": {"name": "the phonons' Boltzmann equation with three-phonon, four-phonon and isotope scattering, and wave-like tunnelling between branches, on forces from r²SCAN", "program": "The DFT code, phono3py 4.13 and FourPhonon 1.3, with our own scripts for the force constants", "known_error": "In our test of r²SCAN near 300 K on 44 crystals that are bonded in three dimensions, it lay typically 13% above single crystals' measured values and 50% above polycrystals', and one in ten was off by a factor of 2."}, "notes": ["The crystal is taken as perfectly ordered, and any mixing of its elements on one kind of site, as in a solid solution, would usually lower the conductivity, and greatly if their masses differ widely.", "The conductivity is a mean over directions, for the perfect lattice as it is at 0 K, whether or not that survives to this temperature.", "The force constants were fitted to the forces in 70 randomly displaced supercells, with Born charges found by perturbation theory with r²SCAN.", "The strongest bonds set the cubic forces' share, which says little of a loosely held atom.", "The carriers' medians are weighted by the heat that each mode carries, and that of the free path needn't be the product of the other two. These medians follow whichever modes still carry the heat, so more scattering can raise them.", "Branches are counted from the lowest at each wavevector.", "The phonons' mesh has 243 wavevectors, and a listed mode's share of the heat is that of all its equivalent wavevectors together. The modes nearest Γ also stand for the longer waves that the mesh misses, so their shares, and those of the lowest frequencies, depend on the mesh.", "Tunnelling between branches is in the conductivity, and is left out of the shares of the heat and of the medians.", "An element's sites are numbered in the order in which the structure lists them.", "Wavevectors q are in the reciprocal axes of the conventional cell.", "The remaining notes are on the crystal's structure and ground state.", "The gap in r²SCAN is typically 20 to 30% too narrow, by our tests."], "values": {"conductivity_W_per_m_K": 3.0, "conductivity_by_axis_W_per_m_K": {"a": 2.3, "b": 3.3, "c": 3.5}, "isotopically_pure_conductivity_W_per_m_K": 3.1, "conductivity_in_100_nm_grains_W_per_m_K": 2.2, "conductivity_by_axis_within_one_100_nm_grain_W_per_m_K": {"a": 1.6, "b": 2.5, "c": 2.5}, "frequency_below_which_heat_is_carried_in_100_nm_grains_cm-1": {"50%": 116, "90%": 324}, "percent_of_heat_by_the_lowest_three_branches_in_100_nm_grains": 39, "lattice_thermal_diffusivity_mm2_per_s": 1.3, "isochoric_heat_capacity_MJ_per_m3_K": 2.27, "heat_carriers": {"median_free_path_nm": 28, "median_speed_km_per_s": 3.0, "median_lifetime_ps": 9.0, "percent_of_heat_capacity_that_carries_half_the_heat": 0.4}, "frequency_below_which_heat_is_carried_cm-1": {"50%": 54, "90%": 304}, "percent_of_heat_by_frequency_cm-1": {"0 to 50": 48, "50 to 100": 14, "100 to 150": 10, "150 to 200": 6, "200 to 250": 4, "250 to 300": 7, "300 to 350": 7, "over 350": 4}, "percent_of_heat_by_branch": {"1": 26, "2": 20, "3": 12, "4": 1, "5": 4, "6": 0, "7 to 72": 38}, "modes_that_carry_the_most_heat": [{"branch": 1, "at": "q = (0, 0, 1/9)", "equivalent_wavevectors": 2, "frequency_cm-1": 24, "speed_km_per_s": 3.4, "lifetime_ps": 81, "percent_of_heat": 5.2}, {"branch": 1, "at": "q = (0, 1/9, 0)", "equivalent_wavevectors": 2, "frequency_cm-1": 24, "speed_km_per_s": 3.5, "lifetime_ps": 74, "percent_of_heat": 4.6}, {"branch": 2, "at": "q = (0, 0, 1/9)", "equivalent_wavevectors": 2, "frequency_cm-1": 29, "speed_km_per_s": 4.0, "lifetime_ps": 46, "percent_of_heat": 3.9}, {"branch": 3, "at": "q = (1/3, 0, 0)", "equivalent_wavevectors": 2, "frequency_cm-1": 47, "speed_km_per_s": 5.3, "lifetime_ps": 18, "percent_of_heat": 3.7}, {"branch": 2, "at": "q = (0, 1/9, 0)", "equivalent_wavevectors": 2, "frequency_cm-1": 28, "speed_km_per_s": 4.0, "lifetime_ps": 43, "percent_of_heat": 3.5}, {"branch": 1, "at": "q = (1/3, 1/9, 0)", "equivalent_wavevectors": 4, "frequency_cm-1": 37, "speed_km_per_s": 3.0, "lifetime_ps": 28, "percent_of_heat": 2.9}, {"branch": 1, "at": "q = (0, 1/9, 1/9)", "equivalent_wavevectors": 4, "frequency_cm-1": 39, "speed_km_per_s": 3.6, "lifetime_ps": 22, "percent_of_heat": 2.7}, {"branch": 1, "at": "q = (1/3, 0, 0)", "equivalent_wavevectors": 2, "frequency_cm-1": 33, "speed_km_per_s": 3.8, "lifetime_ps": 26, "percent_of_heat": 2.7}], "heat_capacity_weighted_anharmonic_linewidth_percent_of_frequency": 2.1, "cubic_forces_at_classical_thermal_displacements_percent_of_harmonic": 20, "four_phonon_percent_of_heat_carrying_phonons_scattering": 10, "tunnelling_percent_of_conductivity": 13}, "structure": {"cell": {"a": 13.388, "b": 5.581, "c": 5.38}, "sites": [["Ba", "2a", 0, 0.1987, 0], ["B", "4b", 0.1243, 0.6715, 0.4076], ["B", "4b", 0.248, 0.1761, 0.4302], ["S", "2a", 0, 0.8093, 0.5247], ["S", "4b", 0.1284, 0.7126, 0.0527], ["S", "4b", 0.1283, 0.3415, 0.5037], ["S", "4b", 0.2371, 0.8459, 0.5536]], "relaxed_in": "r²SCAN", "starting_structure": "a calculated one from the Alexandria database"}, "ground_state": {"method": "r²SCAN", "program": "dft", "energy_above_hull_meV_per_atom": 15, "magnetic_order": "none"}, "notes_on_the_results": {"notes": ["The conductivity would be 10% higher without four-phonon scattering, and 1% lower in the relaxation-time approximation.", "Our own correction for the longest sound waves, which phono3py's mesh samples poorly, gives 17% of the conductivity.", "The grains' walls are taken to scatter every phonon. The conductivity in grains includes 0.39 W/(m K) of tunnelling, which was calculated again with the walls' scattering added to the modes' widths. The values by axis within one grain include tunnelling.", "Tunnelling isn't calculated again for the mean values without four-phonon scattering and with one isotope of each element, but is held at 0.39 W/(m K).", "By the fitted force constants, the lowest optical mode at Γ is 62 cm⁻¹, moving the atoms mostly along b, with 85% of its kinetic energy on Ba and 14% on S (10% on S2); and the lowest mode of the waves that double the cell, at q = (1/2, 0, 0), is 46 cm⁻¹, with 60% of its kinetic energy on Ba and 34% on S (12% on S2 and 10% on S3). A mode can be low because its atoms are heavy, so these shares needn't show which atom is held most loosely.", "A separate calculation of its harmonic spectrum, by frozen waves, found no imaginary mode at its own wavevectors."]}, "run_times": {"this_property": ["Drawing of randomly displaced supercells: 3 s on 4 vCPUs (AMD EPYC).", "r²SCAN single point, 74 runs: from 8 s (72 atoms, 12 k-points) to 39 s (120 atoms, 16 k-points) on 16 vCPUs (AMD EPYC), summing to 21 min.", "r²SCAN DFPT permittivity and Born charges with their ground state (24 atoms, 24 k-points, further k-points of its own for the field's response): 25 s on 16 vCPUs (AMD EPYC).", "phono3py and FourPhonon, phonon Boltzmann transport with three-phonon scattering and randomly sampled four-phonon processes, after a fit of force constants to given forces (24 atoms, 243 three-phonon q-points): 7.1 min on 16 vCPUs (Intel Xeon).", "Together these used 7.7 vCPU-hours."]}}